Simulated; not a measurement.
{"title": "HF breaking the Si–O back bond of (*O)₂SiF₂, with a second HF as the proton's relay, on α-quartz SiO₂(10-10) with 7.6 vicinal silanols per nm² (after 1 HF)", "sort": "cleavage of a back bond", "process": "chemical etching, by neutral molecules or atoms in a vacuum, with no ions, light or solvent", "equation": "(*O)₂SiF₂ + HF(g) + HF(g) → (*O)SiF₃ + *OH + HF(g)", "notation": "A star marks an atom that is bound to the rest of the solid, a dot a dangling bond, and (g) one molecule or atom in the gas.", "surface": "α-quartz SiO₂(10-10) with 7.6 vicinal silanols per nm². On the reacting Si atom, F took the place of OH. The surface had already been through (*O)₃SiF + HF(g) → (*O)₂SiF₂ + *OH. Each earlier step gave the lowest such product that a search found, whatever its barrier.", "molecules": ["HF, hydrogen fluoride"], "series": [{"series": "A molecule breaks one of a surface atom's bonds (the etchant: HF; the surface: α-quartz SiO₂(10-10) with 7.6 vicinal silanols per nm²; the site: 1; the bond: to *O (a back bond); the atom's end groups: F₂; the atom's bonds to the solid: 2; the earlier steps: 1 × HF)", "what_changes": "the proton's relay", "here": "HF"}, {"series": "A molecule breaks one of a surface atom's bonds (the etchant: HF; the proton's relay: HF; the atom's end groups: F₂; the atom's bonds to the solid: 2; the earlier steps: 1 × HF; the kind of bond: one to the solid)", "what_changes": "the surface and its site, and where an atom has unlike bonds the one that breaks", "here": "α-quartz SiO₂(10-10) with 7.6 vicinal silanols per nm²; site 1; (*O)₂SiF₂; bond to *O (a back bond)"}, {"series": "A molecule breaks one of a surface atom's bonds (the etchant: HF; the proton's relay: HF; the surface: α-quartz SiO₂(10-10) with 7.6 vicinal silanols per nm²; the site: 1; the atom's end groups at first: F; the kind of bond: one to the solid; the earlier steps' gas: HF)", "what_changes": "the number of earlier steps on that atom", "here": "1, (*O)₂SiF₂, bond to *O (a back bond)"}], "method": {"slab": "The slab was cut from the bulk crystal, with six planes of Si. Its lowest layers are held at the bulk's places, and their cut bonds are capped with OH. Its top was annealed with the learned potential PET-MAD-S 1.6, and r²SCAN+rVV10 then chose among several forms. For this record DFT relaxed all but the 50 held atoms of the slab's 121 (Si₃₀H₂₀O₆₉F₂), in a periodic cell of 11.12 by 11.80 Å at 85° (1.31 nm²) that is 25 Å high. The cell's sides and the held atoms' places were set beforehand, with our DFT code, another plane-wave PAW code.", "dft": "Plane-wave PAW DFT in VASP 6.6.1, with a cutoff of 500 eV, the Γ point alone, Gaussian smearing of 0.01 eV and a dipole correction. Each gas is one molecule in a box, at the same cutoff. The PAW datasets are VASP's F_GW_new, H_GW, O_GW_new and Si, whose projectors are applied in real space on slabs. Structures were converged on r²SCAN+rVV10's own forces, to 0.03 eV/Å unless a doubt says otherwise, by our optimiser, in which a learned potential only chooses the next point. Each energy is then a single point from a fresh start, with its total moment held at a whole number. Where a closed shell on a slab had orbitals that polarise easily, or a narrow gap, a start with opposed moments was tried too, and a triplet if that won, if the gap was narrow or, in r²SCAN+rVV10, if one atom had filled and empty levels close together. A molecule with a small gap was tried at other total moments. Other methods began from r²SCAN+rVV10's moments, and on a slab kept an open shell's total. The lowest state is given, and that search can miss a lower one. The values in HSE06-D3(BJ), rev-vdW-DF2 and RPBE are such single points on r²SCAN+rVV10's structures, and not those methods' own minima or saddles. RPBE has no dispersion term, so can put a state that dispersion binds, as it does a large adsorbed molecule, far too high. Short launches in RPBE start each run, seed its spins, and print the charges of r²SCAN+rVV10's orbitals, which they then hold still. Their energies and forces, of which VASP can warn, aren't used. HSE06's exact exchange is on VASP's coarser grid (PRECFOCK = Fast), which by an estimate puts about 1% of such cases off by 0.02 to 0.05 eV, or over 10% of a small value.", "search": "Paths were searched with the potential PET-MAD (PET-MAD-S 1.6, learned from r²SCAN without spin), with D3(BJ) added. From 2 choices of reacting atoms it relaxed 179 poses with the bonds half made, tried to climb from 26 of them to saddles, and drove the bonds from 16 other starts, and found 9 paths, repeats included. 5 of the lowest paths were then tried in DFT. The record gives one that runs downhill from the gas if there is one, and otherwise the lowest, preferring those without side reactions. Each saddle has a negative curvature in DFT, and was followed down on both sides. A lower path, or another reaction altogether, may exist. Any barrier between the gas and the path's start wasn't searched for in DFT. Beside those counts, a second search from 40 new starts, with another learned potential, offered DFT two further paths. The lowest product was also sought by a second search, from new starts. Adsorbed forms were then sought again, by 236 relaxations on PET-MAD, this time also keeping those in which a proton passes to a base. DFT relaxed none of the new forms.", "clusters": "A value “on a cluster” is the slab's in HSE06-D3(BJ), plus the named method's less HSE06-D3(BJ)'s on H10F4O3Si3, which is cut from each structure around the reacting atoms, with H on its 7 cut bonds. A gas is its own cluster. Those runs are PySCF's, all-electron and scalar-relativistic (X2C), with density fitting and no counterpoise correction. The functionals are in x2c-TZVPPall with added diffuse functions, and the VV10 and rVV10 terms are evaluated on densities that were converged without them. CCSD(T) is on restricted Hartree–Fock orbitals in x2c-TZVPPall, with a frozen core, and without the empty natural orbitals that MP2 and HSE06 hardly fill. MP2 adds those orbitals and the step to x2c-QZVPPall with diffuse functions, without extrapolating. Whatever the cluster leaves out, such as most of a molecule's binding by dispersion, stays the hybrid's. As a test of the cut, the change from r²SCAN+rVV10 to HSE06-D3(BJ) in the barrier differs by 0.07 eV between cluster and slab, or 5% of that value. In six steps of deposition, ωB97M-V's values on a cluster lay a mean 0.07 eV (6%) from its values on the whole slab in our DFT code, mostly binding more, and 0.19 eV (25%) for one adsorption.", "zero_point_terms": "They are harmonic, from the vibrations of 10 atoms at and around the reacting bonds, with all the others held. DFT's are from central differences of 0.03 Å, which soften the turning of an X–H, so that a free H₂'s or HF's reads up to about 200i cm⁻¹. "}, "known_errors": ["Where 17 saddles from the same search were set against experiments, mostly for small molecules on silicon and metals, r²SCAN+rVV10's energy from the gas was off by 0.38 eV on average (70% of their mean size), and too low in 16. Against seven measured activation energies of eliminations from silanes, halodisilanes and germanes in the gas, r²SCAN+rVV10 with zero-point terms was off by 0.18 eV on average (8%), and missed our mark on the changes between like reactions (0.28 eV off, or about 100% of their mean size). On those molecules ωB97M-V (7%) and CCSD(T) (5%) met our marks. The highest step of one atom's removal didn't predict the measured activation energies of eight whole etches of Si and SiO₂, and missed our mark. Three of those, all by halogens or their atoms, had a stage for which no path to a stable product was found, and the other five were off by 0.8 eV on average (about 80%). These checks, and any counts of repeated searches, are from calculations in our DFT code, another code. The quickest 26 of 28 steps that were searched afresh in both codes had the same sort of outcome, though in one a search found only a part of the path. Their r²SCAN+rVV10 barriers and other energies differed by a mean 0.018 eV (under 2%), and by at most 0.05 eV but for two reaction energies (0.13 and 0.28 eV), whose searches probably found different products. The other 2 weren't compared.", "In a random 44 steps with a whole barrier, a harder search from another seed moved that by a mean 0.04 eV (3%), and lowered no highest saddle by over 0.05 eV, but in two it found only a barrier 0.3 or 0.5 eV (5 or 48%) higher. Of eight with a partial or stray path, it lowered one by 1.05 eV (75% of those barriers' mean). Of 11 with no barrier, it gave a saddle in one. ", "Energies are electronic ones, extrapolated to no smearing, with no zero-point, thermal or entropy terms and no spin–orbit coupling. They hold for this slab and coverage, and the slab's size wasn't varied for this case.", "A lower adsorbed form may still lie nearby. ", "A surface that earlier steps prepared may not be in its lowest form. "], "doubts": ["Some of these results are doubtful; see the notes after them."], "reacting_bonds": {"mechanism_searched": "The reacting Si atom gains F, and the O atom from which it parts gains H. The proton goes by way of a second HF, which takes it and gives up one of its own.", "site_and_mechanism": "by a relay", "bonds_to_form": ["Si71–F122", "F124–H123", "O77–H125"], "bonds_to_break": ["F122–H123", "F124–H125", "Si71–O77"]}, "outcome": "Two saddles were found on the path.", "values": [{"quantity": "barrier"}, {"quantity": "saddle's energy from the gas"}, {"quantity": "reverse barrier"}, {"quantity": "adsorption energy", "definition": "The energy of the adsorbed complex less that of the reactants apart. It's negative where the gas binds, before it reacts. Only places near the reacting sites were searched.", "eV": {"r²SCAN+rVV10": -1.3, "CCSD(T) on a cluster": -1.18, "HSE06-D3(BJ)": -1.23, "rev-vdW-DF2": -1.26, "RPBE": -0.84, "ωB97M-V on a cluster": -1.21}, "agreement": "The slab's 3 methods with dispersion agree on the sign, and span 0.07 eV, or 5% of r²SCAN+rVV10's value. RPBE, without dispersion, has the same sign as r²SCAN+rVV10.", "zero_point_term_to_add_eV": {"r²SCAN+rVV10": 0.16}}, {"quantity": "reaction energy", "definition": "The energy of the products apart less that of the reactants apart. It's negative where the step releases energy. The surface after was relaxed from this path's end, and may not be in its lowest form.", "eV": {"r²SCAN+rVV10": -0.03, "CCSD(T) on a cluster": 0.11, "HSE06-D3(BJ)": 0.11, "rev-vdW-DF2": 0.07, "RPBE": 0.3, "ωB97M-V on a cluster": 0.07}, "agreement": "The slab's 3 methods with dispersion lie on both sides of zero, and span 0.14 eV. CCSD(T) on a cluster has the opposite sign to r²SCAN+rVV10. ωB97M-V on a cluster has the opposite sign to r²SCAN+rVV10.", "zero_point_term_to_add_eV": {"r²SCAN+rVV10": 0.08}}, {"quantity": "reaction energy to the lowest product found", "definition": "The same equation's energy, to the lowest product of a separate search over sites and conformers, which a learned potential proposed and DFT relaxed. No path to that product was calculated. This case's series take this value. Its route or site: by a relay. In it O65 is bonded to H125 and Si70; Si71 is bonded to F119, F120, F122 and O77; F122 is bonded to Si71; H125 is bonded to O65.", "eV": {"r²SCAN+rVV10": -0.63, "HSE06-D3(BJ)": -0.48, "rev-vdW-DF2": -0.56, "RPBE": -0.35}, "agreement": "The slab's 3 methods with dispersion agree on the sign, and span 0.15 eV, or 24% of r²SCAN+rVV10's value. RPBE, without dispersion, has the same sign as r²SCAN+rVV10."}, {"quantity": "reaction energy before anything leaves", "definition": "The energy of the path's end less that of the reactants apart.", "eV": {"r²SCAN+rVV10": -0.39, "CCSD(T) on a cluster": -0.12, "HSE06-D3(BJ)": -0.12, "rev-vdW-DF2": -0.18, "RPBE": 0.4, "ωB97M-V on a cluster": -0.17}, "agreement": "The slab's 3 methods with dispersion agree on the sign, and span 0.27 eV, or 69% of r²SCAN+rVV10's value. RPBE, without dispersion, has the opposite sign to r²SCAN+rVV10.", "zero_point_term_to_add_eV": {"r²SCAN+rVV10": 0.2}}, {"quantity": "desorption energy of what leaves", "definition": "The energy of the products apart less that of the path's end. It includes the surface's relaxation afterwards, and no barrier to it was searched for. In r²SCAN+rVV10 its surface after the step lies 0.59 eV above the lowest product found, so a better way to the gas may need up to that much less.", "eV": {"r²SCAN+rVV10": 0.36, "CCSD(T) on a cluster": 0.23, "HSE06-D3(BJ)": 0.23, "rev-vdW-DF2": 0.25, "RPBE": -0.1, "ωB97M-V on a cluster": 0.24}, "agreement": "The slab's 3 methods with dispersion agree on the sign, and span 0.13 eV, or 36% of r²SCAN+rVV10's value. RPBE, without dispersion, has the opposite sign to r²SCAN+rVV10.", "zero_point_term_to_add_eV": {"r²SCAN+rVV10": -0.11}}], "states": {"about": "All of these are r²SCAN+rVV10's, unless a key names another method. An atom's number is its place in the cell, and a bonded neighbour is any atom within about 1.3 times the sum of the covalent radii, which at a saddle can be a mere contact. Energies count from the surface before the step, with any arriving gas far away. An imaginary wavenumber is from DFT's curvature along a direction that the optimiser's model gave, so its size is roughly a lower limit. Stiff vibrations are the harmonic ones above 1300 cm⁻¹, of the atoms around the reacting bonds alone. A slab's gap and edges are those of the whole thin slab at its k-points, surface states and underside included, so they aren't the material's own. Where a molecule has no bound empty level, its LUMO is a state of its box. The dipole is the whole cell's, and is positive where its positive end is on top. Bader's charges are from VASP's smooth valence density, in basins that critic2 found, and in tests lay up to 0.23 e from those of our DFT code (about 6% of Si's, and 10% of H's). ", "in_order": [{"state": "the surface before the step", "is": "a minimum", "lengths_Å": {"Si71–O77": 1.6}, "bonded_neighbours_Å": {"Si71": "F120 1.58, F119 1.58, O77 1.60, O65 1.60", "O77": "Si71 1.60, Si67 1.63"}, "bader_charges_e": {"Si71": 3.27, "O77": -1.62}, "gap_eV": {"r²SCAN+rVV10": 6.2, "HSE06-D3(BJ)": 7.31}, "band_edges_from_the_vacuum_eV": {"r²SCAN+rVV10": {"highest_filled": -8.29, "lowest_empty": -2.08}, "HSE06-D3(BJ)": {"highest_filled": -9.23, "lowest_empty": -1.92}}, "dipole_e_Å": -0.28, "angles_deg": {"Si71–O77–Si67": 130}}, {"state": "the first arriving gas", "is": "a molecule of HF", "lengths_Å": {"F122–H123": 0.92}, "stiff_vibrations_per_cm": [4055], "bonded_neighbours_Å": {"F122": "H123 0.92", "H123": "F122 0.92"}, "bader_charges_e": {"F122": -0.77, "H123": 0.77}, "homo_lumo_gap_eV": {"r²SCAN+rVV10": 9.72, "HSE06-D3(BJ)": 10.73}}, {"state": "the second arriving gas", "is": "a molecule of HF", "lengths_Å": {"F124–H125": 0.92}, "stiff_vibrations_per_cm": [4055], "bonded_neighbours_Å": {"F124": "H125 0.92", "H125": "F124 0.92"}, "bader_charges_e": {"F124": -0.77, "H125": 0.77}, "homo_lumo_gap_eV": {"r²SCAN+rVV10": 9.72, "HSE06-D3(BJ)": 10.73}}, {"state": "the adsorbed complex", "is": "a minimum off the path, the lowest that was found with the gas whole, which may lie at another site", "energy_eV": -1.3, "lengths_Å": {"F124–H123": 1.49, "F122–H123": 0.97, "F124–H125": 0.99, "H125–O113": 1.46, "F122–H108": 1.62}, "stiff_vibrations_per_cm": [2741, 3224], "bonded_neighbours_Å": {"H108": "O103 0.99", "O113": "H117 1.00, Si74 1.63", "F122": "H123 0.97", "H123": "F122 0.97", "F124": "H125 0.99", "H125": "F124 0.99"}, "bader_charges_e": {"H108": 0.72, "O113": -1.5, "F122": -0.81, "H123": 0.8, "F124": -0.8, "H125": 0.77, "sum over the atoms from the gas": -0.04}, "gap_eV": {"r²SCAN+rVV10": 6.27, "HSE06-D3(BJ)": 7.38}, "dipole_e_Å": -0.58}, {"state": "the path's start", "is": "a minimum", "energy_eV": -0.87, "lengths_Å": {"Si71–F122": 4.05, "F124–H123": 1.61, "O77–H125": 3.5, "F122–H123": 0.95, "F124–H125": 0.94, "Si71–O77": 1.59}}, {"state": "saddle 1", "is": "a saddle", "energy_eV": 0.3, "lengths_Å": {"Si71–F122": 1.89, "F124–H123": 1.21, "O77–H125": 1.29, "F122–H123": 1.1, "F124–H125": 1.09, "Si71–O77": 1.76}, "angles_deg": {"H123–F122–Si71": 106, "O77–Si71–F122": 83, "F122–H123–F124": 156, "H125–F124–H123": 85, "F124–H125–O77": 161, "Si71–O77–H125": 103}, "imaginary_wavenumber_per_cm": 570, "stiff_vibrations_per_cm": [1353, 1766, 2087], "bonded_neighbours_Å": {"Si71": "F119 1.62, F120 1.64, F122 1.89, O65 1.67, O77 1.76, O56 2.01", "O77": "Si67 1.65, Si71 1.76", "F122": "H123 1.10, Si71 1.89", "H123": "F122 1.10, F124 1.21", "F124": "H125 1.09, H123 1.21", "H125": "F124 1.09"}, "bader_charges_e": {"Si71": 3.3, "O77": -1.57, "F122": -0.81, "H123": 0.75, "F124": -0.74, "H125": 0.7}, "gap_eV": {"r²SCAN+rVV10": 6.08, "HSE06-D3(BJ)": 7.17}, "dipole_e_Å": -0.53, "other_bonds_since_the_reactants": "O56–Si71 formed"}, {"state": "intermediate 1", "is": "a minimum", "energy_eV": -0.07, "lengths_Å": {"Si71–F122": 1.68, "F124–H123": 0.95, "O77–H125": 1.0, "F122–H123": 1.67, "F124–H125": 1.62, "Si71–O77": 1.9}, "other_bonds_since_the_reactants": "O56–Si71 formed"}, {"state": "saddle 2", "is": "a saddle", "energy_eV": 0.09, "lengths_Å": {"Si71–F122": 1.66, "F124–H123": 0.94, "O77–H125": 1.0, "F122–H123": 1.71, "F124–H125": 1.7, "Si71–O77": 1.89}, "angles_deg": {"H123–F122–Si71": 112, "O77–Si71–F122": 81, "F122–H123–F124": 137, "H125–F124–H123": 85, "F124–H125–O77": 162, "Si71–O77–H125": 100}, "stiff_vibrations_per_cm": [1441, 3221, 3654], "bonded_neighbours_Å": {"Si71": "F119 1.60, F120 1.63, F122 1.66, O65 1.67, O77 1.89", "O77": "H125 1.00, Si67 1.69, Si71 1.89", "F122": "Si71 1.66", "H123": "F124 0.94", "F124": "H123 0.94", "H125": "O77 1.00"}, "bader_charges_e": {"Si71": 3.29, "O77": -1.51, "F122": -0.84, "H123": 0.79, "F124": -0.78, "H125": 0.68}, "gap_eV": {"r²SCAN+rVV10": 6.05, "HSE06-D3(BJ)": 7.15}, "dipole_e_Å": -0.5}, {"state": "the path's end", "is": "a minimum", "energy_eV": -0.39, "lengths_Å": {"Si71–F122": 1.58, "F124–H123": 0.95, "O77–H125": 0.97, "F122–H123": 2.84, "F124–H125": 1.8, "Si71–O77": 2.83}, "stiff_vibrations_per_cm": [3405, 3582], "bonded_neighbours_Å": {"Si71": "F120 1.57, F119 1.57, F122 1.58, O65 1.61", "O77": "H125 0.97, Si67 1.62", "F122": "Si71 1.58", "H123": "F124 0.95", "F124": "H123 0.95", "H125": "O77 0.97"}, "bader_charges_e": {"Si71": 3.28, "O77": -1.49, "F122": -0.84, "H123": 0.77, "F124": -0.79, "H125": 0.69}, "gap_eV": {"r²SCAN+rVV10": 6.27, "HSE06-D3(BJ)": 7.37}, "dipole_e_Å": -0.37}, {"state": "the surface after the step", "is": "a minimum", "lengths_Å": {"Si71–F122": 1.58, "O77–H125": 0.96, "Si71–O77": 2.69}, "stiff_vibrations_per_cm": [3790], "bonded_neighbours_Å": {"Si71": "F120 1.57, F119 1.58, F122 1.58, O65 1.61", "O77": "H125 0.96, Si67 1.62", "F122": "Si71 1.58", "H125": "O77 0.96"}, "bader_charges_e": {"Si71": 3.28, "O77": -1.46, "F122": -0.84, "H125": 0.66}, "gap_eV": {"r²SCAN+rVV10": 6.21, "HSE06-D3(BJ)": 7.33}, "band_edges_from_the_vacuum_eV": {"r²SCAN+rVV10": {"highest_filled": -8.26, "lowest_empty": -2.05}, "HSE06-D3(BJ)": {"highest_filled": -9.2, "lowest_empty": -1.87}}, "dipole_e_Å": -0.23}, {"state": "the leaving gas", "is": "a molecule of HF", "lengths_Å": {"F124–H123": 0.92}, "stiff_vibrations_per_cm": [4046], "bonded_neighbours_Å": {"H123": "F124 0.92", "F124": "H123 0.92"}, "bader_charges_e": {"H123": 0.75, "F124": -0.75}, "homo_lumo_gap_eV": {"r²SCAN+rVV10": 9.72, "HSE06-D3(BJ)": 10.72}}]}, "structures": {"about": "Positions in Å of the reacting groups and the atoms that hold them, with the vacuum along +z. The minima and saddles are r²SCAN+rVV10's. The slab is periodic in its plane, so two bonded atoms may be printed a cell apart.", "the path's start": "O56 4.42 10.95 12.36; O65 2.41 9.19 13.65; Si67 5.25 7.18 13.57; Si71 3.67 9.43 14.59; O77 4.99 8.72 14.06; F119 3.33 8.78 16.03; F120 3.95 10.92 15.03; F122 6.10 11.78 16.82; H123 5.54 11.14 17.24; F124 4.62 10.01 17.93; H125 4.08 9.50 17.35", "saddle 1": "O56 4.34 10.76 12.28; O65 2.45 9.32 13.33; Si67 5.11 7.36 13.57; Si71 3.66 10.20 14.08; O77 4.87 8.93 14.04; F119 3.26 9.94 15.62; F120 2.92 11.66 13.94; F122 5.09 11.25 14.73; H123 5.62 10.63 15.47; F124 5.98 9.60 16.00; H125 5.50 9.10 15.15", "saddle 2": "O56 4.32 10.90 12.35; O65 2.55 9.31 13.54; Si67 5.20 7.20 13.55; Si71 3.64 10.04 14.56; O77 4.97 8.77 14.12; F119 3.40 9.33 15.97; F120 2.74 11.38 14.78; F122 4.98 10.96 14.90; H123 5.96 10.26 16.12; F124 6.26 9.40 16.36; H125 5.60 8.90 14.88", "the path's end": "O56 4.32 10.98 12.34; O65 2.26 9.09 14.09; Si67 5.32 7.22 13.48; Si71 2.95 9.55 15.47; O77 5.21 8.76 13.96; F119 3.71 8.36 16.16; F120 1.87 10.01 16.51; F122 3.88 10.80 15.28; H123 6.66 10.57 15.81; F124 6.17 9.90 16.27; H125 5.61 8.99 14.82"}, "notes_on_the_results": {"doubts": ["The path's start lies 0.43 eV above the adsorbed complex. No path up to it was converged, so a higher saddle may lie there."]}, "run_times": ["search for the lowest product with the learned potential PET-MAD and D3(BJ), 3 runs (121 to 125 atoms): 816 to 910 s each on 16 vCPUs (AMD EPYC).", "relaxations with the learned potential PET-MAD and D3(BJ) (121 atoms): 605 s on 8 vCPUs (AMD EPYC).", "search for the step's paths with the learned potential PET-MAD and D3(BJ) (125 atoms): 5,489 s on 16 vCPUs (AMD EPYC).", "starts for a second search with the learned potential PET-MAD and D3(BJ) (125 atoms): 534 s on 8 vCPUs (AMD EPYC).", "searches for saddles and their ends with a learned potential, and not DFT (125 atoms): 82 s on one shared H100.", "single points on a second search's paths with the learned potential PET-MAD and D3(BJ) (125 atoms): 415 s on 4 vCPUs (Intel Xeon).", "first guesses at the step's saddles with the learned potential PET-MAD and D3(BJ) (123 atoms): 700 s on 16 vCPUs (AMD EPYC).", "relaxations with a learned potential, and not DFT (123 atoms): 66 s on one shared H100.", "checks of the proposed structures with the learned potential PET-MAD and D3(BJ) (123 atoms): 23 s on 8 vCPUs (Intel Xeon).", "search for adsorbed complexes with the learned potential PET-MAD and D3(BJ), 2 runs (125 atoms): 739 to 864 s each on 16 vCPUs (Intel Xeon).", "single points of a molecule or a capped cluster in HSE06-D3(BJ), ωB97M-V, r²SCAN+rVV10, in a triple-zeta basis, in PySCF, 8 runs (2 to 20 atoms): 7 to 207 s each on 8 vCPUs (AMD EPYC, Intel Xeon).", "CCSD(T) of a molecule or a capped cluster in a triple-zeta basis, with MP2 in a quadruple-zeta one, in PySCF, 6 runs (16 to 20 atoms): 427 to 2,093 s each on 16 vCPUs (AMD EPYC, Intel Xeon).", "CCSD(T) of a molecule or a capped cluster in a triple-zeta basis, with MP2 in a quadruple-zeta one, in PySCF, 2 runs (2 atoms): 6 to 10 s each on 8 vCPUs (AMD EPYC, Intel Xeon)."]}